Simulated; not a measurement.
{"formula": "Mg2SiS4", "space_group": "Pnma", "property": "point defect", "of": {"defect": "S on Si's site"}, "method": {"name": "HSE06 supercell at one k-point, with the atoms held where r²SCAN left them after a search in PBEsol, and corrected for its size", "program": "VASP 6.6.1, with our DFT code for the band gap and the permittivities, and pydefect 0.10.1 for the correction", "known_error": "This sort of defect wasn't checked systematically, but donors' levels deeper than 0.1 eV were 0.3 eV from measured ones on average, and anion vacancies' 0.5 eV."}, "notes": ["Charges from +2 to −4 were calculated, in a supercell of 56 atoms whose images lie 9.5 Å apart. There, at one mean-value k-point, away from Γ, VASP relaxed 28 defect structures with PBEsol, and then, with r²SCAN, the best at each charge that the defect held. A relaxation stops, often at its first step in the second functional, once it is predicted to gain under 4 meV more in the first or 8 meV in the second, and that gain is counted. One that runs out of steps may have up to 50 meV left. The size correction (after Kumagai and Oba) uses a static permittivity of 8.5 to 9.5 by axis.", "Only the nearest neighbours are listed, so longer bonds may be left out.", "The remaining notes are on the crystal's structure and ground state.", "The gap in r²SCAN is typically 20 to 30% too narrow, by our tests."], "caution": "Some of these results are doubtful; see the notes after them.", "values": {"host_band_gap_eV": 4.03, "stable_charges": [2, 0, -1, -2, -4], "transition_levels": [{"charges": "+2/0", "above_valence_band_eV": 1.38, "below_conduction_band_eV": 2.65}, {"charges": "0/-1", "above_valence_band_eV": 2.41, "below_conduction_band_eV": 1.62}, {"charges": "-1/-2", "above_valence_band_eV": 2.45, "below_conduction_band_eV": 1.57}, {"charges": "-2/-4", "above_valence_band_eV": 3.52, "below_conduction_band_eV": 0.51}]}, "structure": {"cell": {"a": 12.722, "b": 7.434, "c": 5.926}, "sites": [["Mg", "4a", 0, 0, 0], ["Mg", "4c", 0.2312, 0.25, 0.4927], ["Si", "4c", 0.4105, 0.25, 0.9059], ["S", "4c", 0.065, 0.25, 0.739], ["S", "4c", 0.4078, 0.25, 0.2611], ["S", "8d", 0.1661, 0.5242, 0.2533]], "relaxed_in": "r²SCAN", "starting_structure": "a calculated one from the Materials Project"}, "ground_state": {"method": "r²SCAN", "program": "our DFT code", "energy_above_hull_meV_per_atom": 0, "magnetic_order": "none"}, "notes_on_the_results": {"notes": ["VASP then ran HSE06 on seven of the defect's structures and on the perfect cell, with the atoms held. Those are the states that were stable in r²SCAN or might become so, and the hybrid hasn't tested any other charge. The valence-band top is the perfect cell's highest level, moved by r²SCAN's step from its k-point to the true top, and the gap of 4.0 eV is HSE06's by our DFT code.", "As the Fermi level rises through the gap, the defect's charge goes from +2 to 0, then −1, then −2, then −4. (+2/0) lies 1.38 eV above the valence-band top and 2.65 eV below the conduction-band bottom. It takes more than one electron at once (negative U), and there the charge +1 lies 0.25 eV higher. (0/−1) lies 2.41 eV above the valence-band top and 1.62 eV below the conduction-band bottom. (−1/−2) lies 2.45 eV above the valence-band top and 1.57 eV below the conduction-band bottom. (−2/−4) lies 3.52 eV above the valence-band top and 0.51 eV below the conduction-band bottom. It takes more than one electron at once (negative U), and there the charge −3 lies 0.29 eV higher.", "Counting from the valence-band top, the study from r²SCAN's energies, in the same gap, has (+2/0) at 1.31 eV; (0/−1) at 2.29 eV; (−1/−2) at 2.54 eV; (−2/−4) at 3.52 eV.", "At a charge of +2, it has 3 S at 2.05 Å, where Si had 4 S at 2.11 to 2.14 Å (of which 1 S is now 3.20 Å away), and lies 1.0 Å off the site, and one S atom has moved 1.6 Å off its site. At a charge of 0, it has 3 S at 2.05 to 2.08 Å, where Si had 4 S at 2.11 to 2.14 Å (of which 1 S is now 3.62 Å away), and lies 1.3 Å off the site. At a charge of −1, with one unpaired electron and 84% of the atoms' spin on three S, it has 3 S at 2.09 to 2.35 Å, where Si had 4 S at 2.11 to 2.14 Å (of which 1 S is now 3.42 Å away), and lies 1.1 Å off the site. At a charge of −2, it has 2 S at 2.11 to 2.20 Å, where Si had 4 S at 2.11 to 2.14 Å (of which 2 S are now 2.64 to 3.35 Å away), and lies 0.8 Å off the site, and one S atom has moved 0.7 Å away from the defect's site. At a charge of −4, it has 2 S at 2.41 Å and 3 Mg at 2.46 to 2.80 Å, where Si had 4 S at 2.11 to 2.14 Å (of which 2 S are now 3.47 Å away), and lies 1.3 Å off the site, and one S atom has moved 1.2 Å away from the defect's site.", "At a charge of +1, HSE06 leaves a force of 0.9 eV/Å, net of any in the perfect cell, on an atom of a localised state that misses being stable by 0.25 eV, so that state might gain up to some tenths of an eV by relaxing.", "The charge −1 is stable by only 0.02 eV, which is within this method's error, so it may not be stable at all. HSE06 often makes so wide a gap too narrow, by a few tenths of an eV or, in the widest, by over 2 eV, so levels may lie further from one edge or both than is given, and one just inside the true gap may be missed."]}, "run_times": {"this_property": ["Our DFT code, r²SCAN single point (28 atoms, 16 k-points): 14 s on 4 vCPUs (AMD EPYC).", "Our DFT code, HSE06 single point (28 atoms, 18 k-points): 57 s on 32 vCPUs (AMD EPYC).", "Our DFT code, r²SCAN single point with band energies (28 atoms, 40 k-points, bands at 4 k-points): 11 s on 16 vCPUs (AMD EPYC).", "Our DFT code, r²SCAN DFPT Γ-point phonons, permittivity and Born charges with their ground state (28 atoms, 16 k-points, further k-points of its own for the field's response): 87 s on 16 vCPUs (AMD EPYC).", "pydefect, finite-size charge corrections, 35 runs: 2 to 4 s each on 4 vCPUs, summing to 81 s.", "Its runs, timed or not, include those on the perfect crystal, and the semilocal search for the defect's structures."]}}